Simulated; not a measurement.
{"series": "Loss of SiH3 from M(SiH3)Cl2 as a radical, in the gas", "what_changes": "the central atom, M", "about": "These values are gathered from the members' own records, and the series may have further members that aren't given here. A pair of members is compared in the methods that have both. The methods disagree on it if two put it in opposite orders, each by more than any stated margin, and it's otherwise too close to tell if one is within that margin. Signs are counted likewise. A percentage is null where the mean size is within the margin. Agreement between methods doesn't show that they're right.", "quantities": [{"quantity": "the reaction's enthalpy at 298 K, in kJ/mol", "methods_and_checks": [{"for": ["Sc(SiH3)Cl2", "Y(SiH3)Cl2", "La(SiH3)Cl2"], "about": "Single points, in Gaussian bases, on PBE0-D3(BJ) structures, with shared vibrational and spin–orbit terms. CCSD(T) is in a triple-zeta basis, with MP2's correction to quadruple zeta. A member may never have been made. The check that follows covers only the members that are marked as within it. On 30 measured transition metals' bond enthalpies (nearly all to F, Cl or methyl, and none of them to Zr or Hf), ωB97M-V is off by a mean of 18 kJ/mol (4.8%), and passes the marks that were set beforehand."}, {"for": ["B(SiH3)Cl2", "Al(SiH3)Cl2", "Ga(SiH3)Cl2", "In(SiH3)Cl2", "P(SiH3)Cl2", "As(SiH3)Cl2", "Bi(SiH3)Cl2"], "about": "Single points, in Gaussian bases, on PBE0-D3(BJ) structures, with shared vibrational and spin–orbit terms. CCSD(T) is in a triple-zeta basis, with MP2's correction to quadruple zeta. A member may never have been made. The check that follows covers only the members that are marked as within it. On 36 measured main-group bond enthalpies (nearly all to H, halogens or alkyls, and none of them to Ga or In), ωB97M-V is off by a mean of 10 kJ/mol (3.1%), and passes the marks that were set beforehand."}], "members": [{"member": "Sc(SiH3)Cl2", "ωB97M-V": 223.7, "PBE0-D3(BJ)": 222.9, "r²SCAN-D4": 215.9, "ωB97M(2)": 225.5, "CCSD(T)": 234.6}, {"member": "Y(SiH3)Cl2", "ωB97M-V": 244.1, "PBE0-D3(BJ)": 232.0, "r²SCAN-D4": 222.4, "ωB97M(2)": 230.6, "CCSD(T)": 240.1}, {"member": "La(SiH3)Cl2", "ωB97M-V": 240.5, "PBE0-D3(BJ)": 228.6, "r²SCAN-D4": 217.2, "ωB97M(2)": 228.6, "CCSD(T)": 230.9}, {"member": "B(SiH3)Cl2", "ωB97M-V": 365.9, "PBE0-D3(BJ)": 345.6, "r²SCAN-D4": 327.7, "ωB97M(2)": 361.1, "CCSD(T)": 355.9}, {"member": "Al(SiH3)Cl2", "ωB97M-V": 299.7, "PBE0-D3(BJ)": 284.7, "r²SCAN-D4": 271.6, "ωB97M(2)": 293.6, "CCSD(T)": 294.9}, {"member": "Ga(SiH3)Cl2", "ωB97M-V": 287.9, "PBE0-D3(BJ)": 278.0, "r²SCAN-D4": 268.2, "ωB97M(2)": 290.4, "CCSD(T)": 291.0}, {"member": "In(SiH3)Cl2", "ωB97M-V": 262.4, "PBE0-D3(BJ)": 248.8, "r²SCAN-D4": 237.1, "ωB97M(2)": 261.2, "CCSD(T)": 256.7}, {"member": "P(SiH3)Cl2", "note": "It's within the check.", "ωB97M-V": 257.8, "PBE0-D3(BJ)": 244.7, "r²SCAN-D4": 231.4, "ωB97M(2)": 256.4, "CCSD(T)": 251.5}, {"member": "As(SiH3)Cl2", "note": "It's within the check.", "ωB97M-V": 237.0, "PBE0-D3(BJ)": 231.4, "r²SCAN-D4": 219.4, "ωB97M(2)": 241.3, "CCSD(T)": 236.8}, {"member": "Bi(SiH3)Cl2", "ωB97M-V": 198.8, "PBE0-D3(BJ)": 197.4, "r²SCAN-D4": 184.6, "ωB97M(2)": 201.6, "CCSD(T)": 198.3}], "agreement": {"margin": 4.0, "all methods": {"on_each_member's_sign": {"agree": 10, "disagree": 0}, "on_each_pair's_order": {"agree": 39, "disagree": 1, "too_close_to_tell": 5}}, "PBE0-D3(BJ) against ωB97M-V": {"on_each_member's_sign": {"agree": 10, "disagree": 0}, "on_each_pair's_order": {"agree": 42, "disagree": 0, "too_close_to_tell": 3}, "mean_difference": -10.4, "mean_absolute_difference_as_percent_of_the_mean_size": 4.0, "mean_absolute_difference_in_changes_between_members_as_percent_of_their_mean_size": 13.5}, "r²SCAN-D4 against ωB97M-V": {"on_each_member's_sign": {"agree": 10, "disagree": 0}, "on_each_pair's_order": {"agree": 39, "disagree": 0, "too_close_to_tell": 6}, "mean_difference": -22.2, "mean_absolute_difference_as_percent_of_the_mean_size": 8.5, "mean_absolute_difference_in_changes_between_members_as_percent_of_their_mean_size": 18.3}, "ωB97M(2) against ωB97M-V": {"on_each_member's_sign": {"agree": 10, "disagree": 0}, "on_each_pair's_order": {"agree": 40, "disagree": 1, "too_close_to_tell": 4}, "mean_difference": -2.75, "mean_absolute_difference_as_percent_of_the_mean_size": 1.9, "mean_absolute_difference_in_changes_between_members_as_percent_of_their_mean_size": 13.8}, "CCSD(T) against ωB97M-V": {"on_each_member's_sign": {"agree": 10, "disagree": 0}, "on_each_pair's_order": {"agree": 39, "disagree": 0, "too_close_to_tell": 6}, "mean_difference": -2.71, "mean_absolute_difference_as_percent_of_the_mean_size": 2.1, "mean_absolute_difference_in_changes_between_members_as_percent_of_their_mean_size": 13.7}}}, {"quantity": "the length of the bond that breaks, in Å", "methods_and_checks": ["Relaxed in PBE0-D3(BJ), in the DFT code. On 33 measured gas-phase bond lengths, PBE0-D3(BJ) is off by a mean of 0.009 Å (0.5%), and passes the marks that were set beforehand."], "members": [{"member": "Sc(SiH3)Cl2", "PBE0-D3(BJ)": 2.713}, {"member": "Y(SiH3)Cl2", "PBE0-D3(BJ)": 2.892}, {"member": "La(SiH3)Cl2", "PBE0-D3(BJ)": 3.032}, {"member": "B(SiH3)Cl2", "PBE0-D3(BJ)": 2.019}, {"member": "Al(SiH3)Cl2", "PBE0-D3(BJ)": 2.43}, {"member": "Ga(SiH3)Cl2", "PBE0-D3(BJ)": 2.382}, {"member": "In(SiH3)Cl2", "PBE0-D3(BJ)": 2.555}, {"member": "P(SiH3)Cl2", "PBE0-D3(BJ)": 2.28}, {"member": "As(SiH3)Cl2", "PBE0-D3(BJ)": 2.395}, {"member": "Bi(SiH3)Cl2", "PBE0-D3(BJ)": 2.68}]}]}